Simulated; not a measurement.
{"formula": "V5Al2", "space_group": "C2/m", "property": "orbital make-up of the electronic states", "method": {"name": "r²SCAN, with Löwdin's projections of the states", "program": "our DFT code", "known_error": "In our tests on 61 crystals, our DFT code and VASP agreed within 0.05 eV on a centre and 1 point on a share nine times in ten, but another choice of orbitals often changes a share by 10 to 60% of itself, and typically moves a centre by 0.1 eV, or by 0.3 for an early metal's d and 0.7 for a metal's p."}, "notes": ["Our DFT code projects the states on free atoms' orbitals, made orthogonal by Löwdin's method, and our own script averages over energy, so counts and shares are approximate.", "A shell's centre is the mean energy of the middle 80% of its filled states, over all its element's atoms, and its marks are the means around their 10% and 90% points. Its count includes its share of the bonds, so a formally empty shell has one too.", "Energies are from the Fermi level, and states are counted down to −17 eV. A shell may have gaps between its marks, so its centre is a mean and needn't be a level. Weight in a distant band can pull a mark far out, and the centre too.", "Densities of states are of both spins, and are converged to about 5%, except beside narrow peaks and in dips. Those at the Fermi level are averaged over about 0.1 eV, so beside a steep edge they take in its tail.", "The rest of the states lies in shells that aren't named, such as most elements' outer s, or in no orbital, as between the atoms. Most metals' empty p shells aren't projected on, so their neighbours' counts and shares take in part of that weight.", "The remaining notes are on the crystal's structure and ground state.", "r²SCAN can give a metal moments that are too large, or that the real one lacks, and can choose the wrong order."], "values": {"filled_shells": {"V 3d": {"electrons_per_atom": 4.0, "centre_eV": -1.38, "lower_mark_eV": -3.2, "upper_mark_eV": -0.3}, "Al 3p": {"electrons_per_atom": 2.5, "centre_eV": -2.73, "lower_mark_eV": -5.5, "upper_mark_eV": -0.7}}, "states_at_the_fermi_level_per_eV_per_atom": 0.58, "mean_states_per_eV_per_atom_in_ranges_from_the_fermi_level": {"−1.5 to 0 eV": 1.35, "−0.3 to 0 eV": 1.06, "0 to 0.3 eV": 0.46, "0 to 1.5 eV": 0.73}, "shares_at_the_fermi_level_percent": {"V 3d": 84, "Al 3p": 7, "the rest": 8}, "states_at_the_fermi_level_per_eV_per_atom_of_its_element": {"V 3d": 0.68, "Al 3p": 0.14}}, "structure": {"cell": {"a": 9.171, "b": 3.224, "c": 6.75, "beta": 97.73}, "sites": [["V", "2a", 0, 0, 0], ["V", "4i", 0.1469, 0, 0.4209], ["V", "4i", 0.3057, 0, 0.8679], ["Al", "4i", 0.4182, 0, 0.284]], "relaxed_in": "r²SCAN", "starting_structure": "a calculated one from the Alexandria database"}, "ground_state": {"method": "r²SCAN", "program": "our DFT code", "energy_above_hull_meV_per_atom": 88, "magnetic_order": "antiferromagnetic"}, "notes_on_the_results": {"notes": ["Within 1.5 eV of the Fermi level the density of states, per eV and atom and averaged over about 0.1 eV, is highest (1.63) at −1.20 eV. It stays above half of that from −1.63 to −0.03 eV, which reaches beyond those 1.5 eV. Within 1.5 eV of the Fermi level it is lowest (0.42) at +0.10 eV."]}, "run_times": {"this_property": ["Our DFT code, r²SCAN single point with density of states (7 atoms, 864 k-points, 4,840-point k-mesh for the density of states, spin-polarised): 2.9 min on 16 vCPUs (AMD EPYC)."]}}